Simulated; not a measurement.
{"formula": "VOF3", "space_group": "Cm", "property": "refractive index and optical absorption", "method": {"name": "r²SCAN+rVV10 by independent particles, moved to HSE06's gap, without excitons, local fields, phonons or spin–orbit coupling", "program": "dft", "known_error": "In our tests on 54 crystals with direct gaps over 1.2 eV, it missed the refractive index measured below the gap by 3% on average, while Abbe numbers were about a quarter too high, and absorption near the edge was often only half the measured."}, "notes": ["Local fields would lower the index and the absorption most for light polarised perpendicular to its layers. In our tests on four layered semiconductors, that index less the one within the layers was 0.2 to 0.6 too high, so a large birefringence may be half the real one, and a small one many times too small or of the wrong sign.", "The onsets share the error of HSE06's gap. In our tests on 35 oxides of early transition metals to which it gave over 4 eV, HSE06's gap was always wider than the measured one, mostly an edge of absorption, by 1.0 eV on average.", "Coordinates of k are in the reciprocal axes of the conventional cell.", "The remaining notes are on the crystal's structure and ground state.", "In our tests on thirteen oxides of pentavalent V, the gap in r²SCAN was from 13% narrower than the measured one to 30% wider, and more often wider."], "structure": {"cell": {"a": 12.159, "b": 7.832, "c": 5.564, "beta": 114.31}, "sites": [["V", "2a", 0, 0, 0], ["V", "2a", 0.2467, 0, 0.6805], ["V", "2a", 0.4959, 0, 0.4853], ["V", "2a", 0.7463, 0, 0.2443], ["O", "2a", 0.0975, 0, 0.2986], ["O", "2a", 0.3477, 0, 0.5644], ["O", "2a", 0.5906, 0, 0.7789], ["O", "2a", 0.8361, 0, 0.5422], ["F", "2a", 0.0897, 0, 0.8193], ["F", "2a", 0.3338, 0, 0.0194], ["F", "2a", 0.5935, 0, 0.3017], ["F", "2a", 0.8498, 0, 0.0795], ["F", "4b", 0.2032, 0.2123, 0.6583], ["F", "4b", 0.209, 0.2862, 0.1666], ["F", "4b", 0.457, 0.2881, 0.9285], ["F", "4b", 0.4576, 0.2132, 0.4072]], "relaxed_in": "r²SCAN+rVV10", "starting_structure": "a calculated one from the Materials Project"}, "values": {"refractive_index_at_long_wavelengths": 1.85, "electronic_permittivity": 3.43, "refractive_index_at_589_nm": 1.89, "refractive_index_at_589_nm_by_polarisation": {"at 10° from a": 1.8, "along b": 1.89, "at 35° from c": 1.99}, "birefringence_at_long_wavelengths": 0.183, "birefringence_at_589_nm": 0.194, "abbe_number": 28, "onset_of_direct_absorption_at_1_per_μm_eV": 5.02, "onset_above_band_gap_eV": 0.17, "onset_of_direct_absorption_at_10_per_μm_eV": 5.49, "direct_absorption_at_589_nm_per_μm": 0, "efficiency_of_an_ideal_solar_cell_0.5_μm_thick_by_direct_absorption_percent": 0.0}, "ground_state": {"method": "r²SCAN+rVV10", "program": "dft", "energy_above_hull_meV_per_atom": 17, "magnetic_order": "none"}, "notes_on_the_results": {"notes": ["Every transition is moved up by 1.51 eV, which makes the least direct gap 4.88 eV, as in HSE06. The band gap in HSE06 is 4.84 eV, and without phonons nothing is absorbed between the two.", "The transition across r²SCAN+rVV10's least direct gap, at the zone-boundary point k = (1, 0, −0.5), is weak: its Kane energy 2|p|²/m is 0.04 eV, as a mean over polarisations. The first transition at that point whose mean Kane energy is 1 eV or more lies 1.79 eV higher.", "Some polarisation reaches 1 per μm at 4.92 eV, and at 5.30 eV all of them do, a spread of 0.38 eV. The first polarisation lies at 57° from a and the last along b, 90° apart.", "Up to 12 eV, the mean ε₂, smoothed by 0.1 eV, has peaks of 6.8 at 6.8 eV and 3.9 at 9.3 eV.", "The remaining notes are on the crystal's structure and ground state.", "The crystal's relaxation began in space group P1 with 20 atoms in the primitive cell, and ended within 0.03 Å of the higher symmetry of space group Cm.", "The crystal lies 17 meV per atom above another structure of this formula, one from our own calculations in space group P2_1/c."]}, "run_times": {"this_property": ["HSE06 single point with band energies (20 atoms, 24 k-points, bands at 4 k-points): 17 s on 16 vCPUs (AMD EPYC).", "r²SCAN+rVV10 single point with independent-particle optics (20 atoms, 80 k-points, 155 bands, k·p interpolation between the k-points): 46 s on 16 vCPUs (AMD EPYC).", "r²SCAN+rVV10 single point with independent-particle optics (20 atoms, 80 k-points, 1 k-point for the optics, 51 empty bands): 37 s on 16 vCPUs (AMD EPYC).", "Together these used 27 vCPU-minutes."]}}